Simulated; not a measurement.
{"step": "Al(CH3CH(CH2)CH3)(Cp)* → Al(Cp)* + CH3CH(CH2)CH3*", "abbreviations": {"CH3CH(CH2)CH3": "isobutyl, C4H9", "Cp": "cyclopentadienyl, C5H5"}, "face": "NiAl(100)", "about": "Part of a network of reactions for the thermal atomic layer deposition of NiAl on itself. The slab was cut from the crystal at rev-vdW-DF2's lattice (a = 2.881 Å), and is 8.6 Å thick, with its lowest 57% of atoms held and Al outermost. In rev-vdW-DF2 its surface energy is 26% above that of the lowest face that was tried, (110), at chemical potentials midway between those of the film's equilibria with its two neighbouring solids. In rev-vdW-DF2's tests of this slab with Cl, CO and an adatom, a finer k-mesh than the energies' moved an energy of adsorption by up to 0.02 eV (1.4%), a wider cell (where the site was the same) by 0.007 eV (0.4%), and more held layers by 0.03 eV (1.9%), where the percentages are of those energies' mean size.", "method": "Plane-wave PAW DFT in our DFT code. rev-vdW-DF2 made the structures and vibrations, from starts that learned potentials proposed, and r²SCAN+rVV10, optB88-vdW and RPBE are single points on those structures. optB88-vdW is close kin to rev-vdW-DF2, so their agreement shows little, and RPBE has no dispersion, so it binds large fragments too weakly. A star marks what is adsorbed. Each fragment is alone in its cell on a clean face, where a film that grows is crowded and rough. Energies are electronic, with no zero-point energy unless they say so. The slab is Al72Ni54, with its lowest 72 atoms held, in a cell of 1.49 nm² by 27.5 Å, with a dipole correction. Its k-mesh is 2×2 shifted for structures and 3×3 shifted for energies, which are extrapolated from a Gaussian smearing of 0.2 eV. Each energy had a search for lower electronic states. rev-vdW-DF2's also tested for a magnet, and the other methods have spin only where it found one. Wavenumbers are with the slab held still, so by the reduced mass the stretch of a bond to one of its atoms is too low, by up to about half where that atom is much the lighter. Reactants and products are each at their lowest found, and apart, from runs that aren't among those timed here. Atoms count as bonded within 1.22 times the sum of their covalent radii plus 0.1 Å, and hollows of different stacking aren't told apart.", "search": "The learned potential PET-MAD began 18 scans and 40 guesses with the bonds half made, and refined the lowest, which it also tried at 24 other places. Another learned potential climbed from 32 copies of the lowest tops. DFT tried 2 of the lowest paths, and a lower one may exist. Moves between sites and conformers are taken to be faster than the step. One calculator jumped between all these structures, which is the likely cause of any warning on its trajectory's energy.", "known_errors": ["Against 15 barriers of small molecules on Ru, Rh, Ir and NiAl, derived from measurements (three are those of functionals that match molecular beams, one of them RPBE), the mean absolute error was 0.41 eV (46% of the mean size) in rev-vdW-DF2, 0.50 (55%) in r²SCAN+rVV10, 0.35 (39%) in optB88-vdW and 0.16 (18%) in RPBE. On average rev-vdW-DF2 put the 7 from the gas 0.56 eV (77%) too low, the 5 splittings on the surface 0.29 eV (31%) too low and the 3 recombinations 0.28 eV (22%) too high. In rev-vdW-DF2, 29 differences between them of over 0.2 eV (0.87 on average) were 58% off, and 86% had the right sign. So rev-vdW-DF2 missed our pass mark (0.2 eV and 25%, with differences under 50% off and 85% right in sign). RPBE met it. Trends between faces are barely tested. No measured case had a halogen, a precursor or a large ligand, or was on Mo or a silicide.", "In all 26 whole reactions that were checked against tabulated enthalpies (of metal halides, carbonyls and RuO₄), all four methods put the way from the gaseous precursor to the film too far uphill, by a mean 1.6 to 1.9 eV a molecule (47% to 57% of the mean size). Their spread doesn't show this error, and how it's shared among the steps is unknown.", "A random 162 steps were searched again on PET-MAD alone, about three times as hard and from another seed. In rev-vdW-DF2 its top was over 0.1 eV lower (about 14% of a typical barrier) in 24, and that much higher in 11. Only 10 of the lower ones were converged saddles that lead to the products, and those were at most 0.5 eV lower.", "As a test of the program alone, VASP made r²SCAN+rVV10 single points on the same structures for 1099 steps of smaller fragments without spin. Its barriers differed from our DFT code's by a mean 0.004 eV (0.6% of their mean size), and by at most 0.03."], "outcome": "The top is a saddle that was converged on DFT's forces, with a negative curvature along its mode. DFT relaxations from its two sides gave the structures before and after it. Those could stop at 0.05 eV/Å, so either may be a shelf and no true minimum.", "top_above_the_reactants_eV": {"rev-vdW-DF2": 0.59, "r²SCAN+rVV10": 0.46, "optB88-vdW": 0.67, "RPBE": 0.86, "range": "0.40 eV, 62% of their mean size (0.21 eV without RPBE)"}, "reaction_energy_eV": {"rev-vdW-DF2": -0.35, "r²SCAN+rVV10": -0.39, "optB88-vdW": -0.33, "RPBE": -0.19, "range": "0.20 eV, 63% of their mean size (0.06 eV without RPBE)", "signs": "agree"}, "rates": {"about": "By transition-state theory, at kT/h over the highest in free energy of the top and the two sides, with no tunnelling, diffusion or count of equivalent paths. Where two fragments meet, a constant is per site, and is to be multiplied by both coverages. The adsorbate's atoms vibrate harmonically on a rigid slab, with imaginary modes and those under 50 cm⁻¹ raised to that, which understates the entropy of what is loosely bound.", "°C": [200, 300, 400], "forward": {"rev-vdW-DF2_zero_point_change_to_the_top_eV": -0.03, "rev-vdW-DF2_prefactor_over_the_top_at_300_°C_per_s": "2.0e+12", "log10_rate_constant_per_s": {"rev-vdW-DF2": [6.3, 7.4, 8.1], "r²SCAN+rVV10": [7.7, 8.5, 9.1], "optB88-vdW": [5.4, 6.6, 7.5], "RPBE": [3.4, 5.0, 6.1], "range": [4.3, 3.5, 3.0], "range_without_RPBE": [2.3, 1.9, 1.6]}}, "backward": {"rev-vdW-DF2_zero_point_change_to_the_top_eV": -0.02, "rev-vdW-DF2_prefactor_over_the_top_at_300_°C_per_s": "2.9e+12", "log10_rate_constant_per_s": {"rev-vdW-DF2": [2.5, 4.3, 5.5], "r²SCAN+rVV10": [3.6, 5.1, 6.2], "optB88-vdW": [2.0, 3.8, 5.1], "RPBE": [1.5, 3.4, 4.8], "range": [2.1, 1.7, 1.4], "range_without_RPBE": [1.6, 1.3, 1.1]}}}, "in_rev-vdW-DF2": {"apart": {"Al(CH3CH(CH2)CH3)(Cp)*": "Al to 2 Al; C to 1 Al (×4)", "Al(Cp)*": "Al to 4 Al; C to 1 Al (×4)", "CH3CH(CH2)CH3*": "C to 1 Al"}, "along_the_path": {"before": {"eV_against_the_top_on_the_structures_mesh": -0.5, "parting_Al1–C2_Å": 2.17, "bonded": "Al to 4 Al; C to 1 Al (×5)"}, "top": {"eV_against_the_top_on_the_structures_mesh": 0.0, "parting_Al1–C2_Å": 3.6, "bonded": "Al to 4 Al and 1 Ni; C to 2 Al; H to 1 Al; C to 1 Al (×4)"}, "after": {"eV_against_the_top_on_the_structures_mesh": -0.86, "parting_Al1–C2_Å": 4.49, "bonded": "Al to 4 Al; C to 1 Al (×5)"}}, "at_the_top": {"bonds_to_the_slab_Å": {"Al1–Al(s)": [2.48, 2.72, 2.82, 3.0], "Al1–Ni(s)": [2.82], "C2–Al(s)": [2.23, 2.28], "H3–Al(s)": [2.01], "C15–Al(s)": [2.03], "C17–Al(s)": [2.07], "C21–Al(s)": [2.12], "C23–Al(s)": [2.04]}, "own_bonds_Å": {"C2–C5": 1.54, "C5–C7": 1.53, "C5–C11": 1.53, "C15–C17": 1.56, "Al1–C19": 1.97, "C17–C19": 1.53, "Al1–C21": 2.44, "C19–C21": 1.54, "C15–C23": 1.57, "C21–C23": 1.57}, "bader_charge_e": -3.32, "bader_charges_e": {"Al1": 0.68, "C2": -0.78, "C5": 0.07, "C7": 0.01, "C11": 0.02, "C15": -0.61, "C17": -0.58, "C19": -0.61, "C21": -0.68, "C23": -0.61}, "work_function_eV": {"clean": 4.24, "with_it": 3.94}, "d_band_centre_of_the_bonded_atoms_when_clean_eV": -1.97, "largest_move_of_a_slab_atom_Å": 0.32, "wavenumbers_cm-1": "56i 51 60 85 143 151 161 169 188 220 227 238 269 299 360 370 380 401 416 482 512 532 645 666 694 790 805 828 855 882 894 913 923 933 939 949 975 976 993 1013 1055 1124 1125 1135 1156 1164 1176 1187 1216 1282 1288 1343 1355 1365 1424 1432 1444 1447 2607 2740 2885 2903 2908 2909 2918 2930 2951 2958 2965 2981 2994 2999", "structure_Å": "Al1 0.00 0.00 1.72; C2 -1.62 3.21 1.87; H3 -2.68 3.61 1.89; H4 -1.83 2.22 2.30; C5 -0.79 4.08 2.83; H6 -0.21 4.81 2.21; C7 0.22 3.24 3.60; H8 0.89 2.69 2.92; H9 0.85 3.88 4.24; H10 -0.29 2.51 4.24; C11 -1.68 4.90 3.77; H12 -2.37 5.54 3.20; H13 -1.07 5.56 4.41; H14 -2.28 4.25 4.42; C15 -3.50 -1.97 1.87; H16 -4.17 -2.16 2.73; C17 -2.78 -0.59 2.01; H18 -3.41 0.15 2.54; C19 -1.46 -0.88 2.71; H20 -1.50 -0.92 3.81; C21 -1.02 -2.20 2.05; H22 -0.25 -2.75 2.62; C23 -2.34 -3.02 1.85; H24 -2.44 -3.72 2.70; Ni(s) -0.34 0.11 -1.07; Al(s) -0.49 2.27 0.12; Al(s) 1.91 0.02 0.14; Al(s) -2.49 0.03 0.06; Al(s) -0.41 -2.09 0.03; Al(s) -2.38 4.06 -0.04; Al(s) -4.45 -2.04 0.08; Al(s) -2.41 -4.04 0.08"}}, "notes": ["Whatever has over nine atoms other than H is in a wider cell than the rest. Each energy is taken against its own cell's clean slab."], "doubts": ["Some of these results are doubtful; see the notes after them."], "notes_on_the_results": {"doubts": ["Al(CH3CH(CH2)CH3)(Cp)* has a ring that lies on the slab, and holds its Al by only one carbon, so it's well on the way to splitting.", "Al(Cp)* has a ring that lies on the slab, and holds its Al by only one carbon, so it's well on the way to splitting."]}, "run_times": ["a search for a fragment's poses with the learned potential PET-MAD (150 atoms): 1,118 s on 16 vCPUs (Intel Xeon).", "a search for a step's saddles with the learned potential PET-MAD (150 atoms): 3,002 s on 16 vCPUs (Intel Xeon).", "rev-vdW-DF2 search for a saddle and its ends in our DFT code, with the learned potential PET-MAD choosing the steps, 2 runs (150 atoms): 855 to 962 s each on 16 vCPUs (AMD EPYC).", "rev-vdW-DF2 relaxation of a slab in our DFT code (126 atoms): 69 s on 16 vCPUs (Intel Xeon).", "rev-vdW-DF2 single point on a slab in our DFT code, with a search for lower electronic states, 3 runs (126 to 150 atoms): 41 to 964 s each on 16 vCPUs (AMD EPYC).", "r²SCAN+rVV10 single point on a slab in our DFT code, with a search for lower electronic states, 2 runs (126 to 150 atoms): 311 to 382 s each on 16 vCPUs (AMD EPYC, Intel Xeon).", "optB88-vdW single point on a slab in our DFT code, with a search for lower electronic states, 2 runs (126 to 150 atoms): 148 to 259 s each on 16 vCPUs (AMD EPYC, Intel Xeon).", "RPBE single point on a slab in our DFT code, with a search for lower electronic states, 2 runs (126 to 150 atoms): 155 to 196 s each on 16 vCPUs (Intel Xeon).", "searches for saddles and their ends with a learned potential, and not DFT (150 atoms): 25 s on one shared H100.", "rev-vdW-DF2 force constants of an adsorbate by finite differences in our DFT code, 4 runs (150 atoms): 1,135 to 2,976 s each on 16 vCPUs (AMD EPYC, Intel Xeon)."]}